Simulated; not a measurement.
{"formula": "Na3Co3MnO8", "space_group": "R-3m", "property": "effective masses", "method": {"name": "r²SCAN+U without spin–orbit coupling or phonons, as the bare bands' conductivity masses, averaged over each edge's carriers at 300 K", "program": "The DFT code and BoltzTraP2 26.3.1"}, "notes": ["A carrier's mass is the harmonic mean over directions.", "The distance to the next band is the least at one k-point, among the states within 0.1 eV of the edge.", "The masses are averaged over magnetic domains.", "The moments are held in their order, which a real crystal may have lost at 300 K. Another order, even of nearly the same energy, can halve or double a heavy mass.", "These masses can depend strongly on the U, and with the same U two codes differed by a quarter in one of our tests. Real carriers in such a crystal may hop as small polarons, which are left out.", "The remaining notes are on the crystal's structure and ground state.", "In our tests on oxides, the gap in r²SCAN with a U missed measured ones by 0.5 eV on average, and was about as often too wide as too narrow.", "r²SCAN+U can choose the wrong magnetic order, or give one to a crystal that really has none."], "caution": "Some of these results are doubtful; see the notes after them.", "structure": {"cell": {"a": 5.694, "c": 16.01}, "sites": [["Na", "9d", 0.5, 0, 0.5], ["Co", "9e", 0.5, 0, 0], ["Mn", "3a", 0, 0, 0], ["O", "6c", 0, 0, 0.2707], ["O", "18h", 0.1648, 0.8352, 0.0623]], "relaxed_in": "r²SCAN+U (U = 2.3 eV on Co and 1.7 eV on Mn)", "starting_structure": "a calculated one, made by putting other elements into a structure from the Materials Project or the Crystallography Open Database and relaxing it with the learned potential PET-OMat"}, "values": {"electron_mass_mₑ": 1.6, "electron_masses_by_direction_mₑ": {"in the ab plane": 1.4, "along c": 2.8}, "electron_density_of_states_mass_mₑ": 1.7, "effective_density_of_conduction_states_at_300_K_per_cm3": 5.6e+19, "distance_to_the_next_conduction_band_of_its_spin_eV": 0.22, "hole_mass_mₑ": 5.9, "hole_masses_by_direction_mₑ": {"in the ab plane": 6.2, "along c": 5.4}, "hole_density_of_states_mass_mₑ": 13, "effective_density_of_valence_states_at_300_K_per_cm3": 1.2e+21, "distance_to_the_next_valence_band_of_its_spin_eV": 0.0}, "ground_state": {"method": "r²SCAN+U", "program": "dft", "energy_above_hull_meV_per_atom": 8, "magnetic_order": "antiferromagnetic"}, "notes_on_the_results": {"notes": ["The magnetic cell is twice as large as the crystal's primitive cell. That folds the bands, so the next band can be the same one, brought from another wavevector."], "on_the_method": {"known_error": "We have no test on magnets or on bands as narrow as its holes', whose masses depend strongly on the functional and the U, and whose real carriers often hop as small polarons."}}, "run_times": {"this_property": ["r²SCAN+U single point with band energies, 6 runs (30 atoms, 160 k-points, spin-polarised): from 67 s (bands at 1 k-point) to 3.0 min (bands at 320 k-points) on 16 vCPUs, summing to 11 min.", "BoltzTraP2, band interpolation and Boltzmann transport (30 atoms, 32 bands, 512 irreducible k-points): 10 s on 4 vCPUs (AMD EPYC).", "Together these used 3.1 vCPU-hours."]}}